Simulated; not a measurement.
{"formula": "Cu8SeS5", "space_group": "F-43m", "property": "optical response and colour of a metal", "method": {"name": "r²SCAN", "program": "dft", "known_error": "In our tests on 21 metals, its reflectance near 633 nm missed the measured one by 4 percentage points in the median, but by 19 to 28 in copper, TiN and AuAl₂, and in an earlier test by 38 in VN."}, "notes": ["The spectrum is that of independent particles, without local fields or spin–orbit coupling. The free electrons' damping isn't calculated, but taken as 0.1 eV. The transitions between bands are smeared by 0.1 eV, and their lifetimes, which would smooth peaks and dips, are left out.", "A reflectance is a flat surface's at normal incidence, and the colour is that of its mirror reflection in daylight. They and ε are means over polarisations. The film is free-standing and has that mean ε, and the sunlight is AM1.5G. The sphere is far smaller than the wavelength, and a value for a range is a mean over photon energy. The dip is the lowest clear local minimum from 390 to 750 nm, and its place is only rough.", "r²SCAN puts the filled d bands of Cu too high, so any transitions from them begin too low, in a true metal by some tenths of an eV.", "The lowest plasmon is taken as the first energy at which ε₁ rises through zero with an ε₂ under 2, or under 5 if that zero is sharp. The strongest peak of energy loss can lie far higher."], "structure": {"cell": {"a": 9.759}, "sites": [["Cu", "16e", 0.3826, 0.3826, 0.3826], ["Cu", "16e", 0.8604, 0.8604, 0.8604], ["Se", "4a", 0, 0, 0], ["S", "4c", 0.25, 0.25, 0.25], ["S", "16e", 0.6231, 0.6231, 0.6231]], "relaxed_in": "r²SCAN", "starting_structure": "a calculated one from the Alexandria database"}, "values": {"unscreened_plasma_energy_of_free_electrons_eV": 2.21, "lowest_plasmon_eV": 1.77, "interband_onset_eV": null, "width_of_clear_window_above_plasmon_eV": 0.25, "reflectance_percent": {"450 nm": 24, "550 nm": 17, "633 nm": 6, "650 nm": 5}, "permittivity_at_633_nm": {"ε1": 2.3, "ε2": 0.98}, "dip_in_reflectance": {"wavelength_nm": 660, "reflectance_percent": 4}, "interband_ε2": {"0.5 eV": 53, "0.75 eV": 62, "1 eV": 21, "1.25 eV": 3.8, "1.5 eV": 1.3, "2 eV": 0.97, "3 eV": 3.8, "5 eV": 10}, "colour_CIELAB": {"L*": 47, "a*": -15, "b*": -15, "C*": 21}, "sunlight_absorbed_by_an_opaque_piece_percent": 53, "daylight_through_a_10_nm_film_percent": 78, "absorption_of_a_small_sphere_in_water_um2_per_um3": {"400 to 700 nm": 10, "700 to 1350 nm": 26}, "mean_interband_ε2_from_800_to_2500_nm": 27}, "ground_state": {"method": "r²SCAN", "program": "dft", "energy_above_hull_meV_per_atom": 65, "magnetic_order": "none"}, "notes_on_the_results": {"notes": ["The mean ε₁ first rises through zero at 0.25 eV, but with an ε₂ of 62 that is too damped to count as a plasmon. The lowest zero that is sharp, or has little loss, is the plasmon at 1.77 eV.", "Up to 8 eV, the mean ε₂ of the transitions between bands has local peaks of 70 at 0.6 eV, 5.2 at 2.7 eV and 10 at 5.0 eV. It is already over 1 at 0.3 eV, the lowest energy that is looked at, so no onset is given. But it falls under 1 higher up. Counting only energies below 5 eV, it stays there longest from 1.66 eV, and that stretch ends at 2.02 eV. It stays under 1 from the plasmon up to 2.02 eV, which is a clear window of 0.25 eV.", "Between 0.5 and 5 eV, a small sphere of it in water absorbs with its most prominent peak at 1.56 eV, where its cross-section for each volume is 129 μm² per μm³ and ε is −3.4 + 1.3i. The sphere's plasmon needs ε₁ near −3.5 and a small ε₂."]}, "run_times": {"this_property": ["r²SCAN single point with independent-particle optics (14 atoms, 7×7×7 k-mesh, 170 bands, k·p interpolation between the k-points): 63 s on 4 vCPUs (AMD EPYC)."]}}